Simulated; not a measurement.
{"material": "amorphous In₅₂Zn₄₈ oxide", "family": "amorphous oxide semiconductors", "design": {"base": "Zn", "second": "In", "second_percent": 52, "third": null, "third_percent": 0, "fourth": null, "fourth_percent": 0}, "nominal_atomic_percent": {"In": 23.01, "O": 55.75, "Zn": 21.24}, "method": "One cell of this glass, which learned potentials quenched from the melt and DFT then relaxed. One cell's values scatter about the glass's. Springs kept the hot anions from pairing. So fast a quench leaves more disorder than a real glass has, and the composition may really crystallise or unmix. VASP then calculated the cells in r²SCAN+rVV10 at one k-point, without spin. A cell counts as relaxed if no force is over 0.15 eV/Å. A learned potential proposes how the ions follow a strain or a field, and directions in which it slides are pinned. That can leave one cell's modulus a fifth too high. The moduli are Voigt's averages, an upper bound. Neighbours are counted within 1.32 times the cation's usual distance to its three nearest anions, and their means are over the cations. The mean bond length averages each kind of bond's median. The formation energy is from the elements' crystals and molecules, whose runs had their own cutoff and k-meshes, with no correction. The electrons' responses are plain r²SCAN's. ε∞ is from our DFT code, by perturbation theory on a 3×3×3 mesh, with the cells as VASP had relaxed them. The ions' part of κ is VASP's, with Born charges from a finite field at one k-point. The spectrum is VASP's, of independent electrons on a 3×3×3 mesh, with the empty bands raised by HSE06's shift. Tauc's line is fitted where α is 30,000 to 200,000 per cm, and no gap is given where it ends well below the cells' lowest transitions. The index is at 633 nm, from our DFT code's ε∞, with that spectrum's dispersion.", "check_against_measurements": {"summary": "Against measurements on dense films and bulk glasses of oxides and oxynitrides, this method's mean error, and its root-mean-square error in a change, were: density 1% low and 5% (45 cases); Young's modulus 18% low and 21% (29 cases); index 1% high and 3% (34 cases); dielectric constant κ 3% low and 37% (76 cases); Tauc gap 13% low and 23% (31 cases, and 1 with no value). Over amorphous materials of all sorts, they were 1% high and 2% for 50 bond lengths, and 1% high and 13% for 53 coordination numbers. No formation energy or thermal conductivity was compared. Those cases had ε∞ from VASP's finite field at one k-point, so the index and κ with our DFT code's ε∞ haven't been compared with measurements.", "properties": {"density": {"bar": "met", "least_change_taken_as_resolved": "12%"}, "Young's modulus": {"bar": "missed, with an error in a change of 21% (23% among films), against a bar of 11% and 64% for predicting no change", "least_change_taken_as_resolved": "26%"}, "refractive index": {"bar": "missed, with an error in a change of 4.1% among films, against a bar of 3.5% and 19% for predicting no change", "least_change_taken_as_resolved": "7%"}, "dielectric constant κ": {"bar": "missed, with an error in a change of 37% (45% among films), against a bar of 15% and 90% for predicting no change", "least_change_taken_as_resolved": "57%"}, "mean bond length": {"bar": "missed, with an error in a change of 2.7% among films, against a bar of 2% and 22% for predicting no change", "least_change_taken_as_resolved": "4%"}, "mean coordination number": {"bar": "missed, with an error in a change of 13% (15% among films), against a bar of 10% and 69% for predicting no change", "least_change_taken_as_resolved": "17%"}}}, "atoms_in_the_cell": {"In": 22, "O": 54, "Zn": 21}, "density_g_per_cm3": 6.269, "youngs_modulus_gpa": 100.461, "mean_coordination": 5.0, "mean_bond_length_angstrom": 2.094, "formation_energy_ev_per_atom": -1.672, "static_dielectric_constant": 14.638, "refractive_index": 2.221, "bulk_modulus_gpa": 105.252, "shear_modulus_gpa": 37.46, "electronic_dielectric_constant": 4.48, "hse06_gap_between_levels_at_gamma_ev": 1.99, "failures": [], "structure_from_the_learned_potential": {"cubic_cell_side_angstrom": 10.83, "positions_angstrom": {"In": [[7.146, 9.041, 10.337], [1.983, 0.437, 10.375], [10.155, 0.063, 7.957], [3.808, 1.972, 1.752], [9.496, 5.552, 0.575], [3.369, 2.31, 5.174], [5.519, 10.233, 6.297], [3.11, 10.294, 3.739], [0.225, 7.495, 2.962], [0.727, 3.049, 7.554], [8.251, 2.784, 9.369], [4.98, 0.544, 9.244], [1.758, 6.374, 9.947], [10.024, 8.529, 10.263], [0.083, 10.606, 4.442], [3.044, 5.301, 7.211], [5.905, 7.227, 3.571], [4.808, 9.308, 1.381], [6.47, 2.091, 3.94], [6.135, 5.361, 6.386], [2.837, 7.551, 4.862], [2.448, 10.592, 7.135]], "O": [[5.88, 2.575, 1.884], [8.782, 9.659, 0.774], [2.979, 3.408, 3.1], [8.68, 1.924, 0.381], [5.109, 5.657, 2.403], [5.123, 7.926, 10.673], [1.944, 0.705, 5.081], [9.538, 8.89, 3.843], [1.702, 2.124, 0.741], [5.861, 9.585, 8.337], [8.286, 3.076, 4.258], [7.467, 0.373, 3.097], [7.126, 9.023, 5.596], [10.312, 4.192, 6.354], [3.656, 9.332, 5.836], [10.718, 0.774, 2.567], [0.114, 7.156, 0.903], [5.929, 4.918, 10.509], [1.83, 6.137, 3.566], [3.332, 6.791, 8.649], [8.697, 9.5, 8.708], [9.593, 0.633, 5.795], [4.234, 1.065, 7.005], [1.358, 1.221, 8.267], [4.141, 8.442, 3.272], [0.111, 4.312, 1.526], [8.263, 7.247, 10.391], [0.592, 9.602, 6.853], [2.845, 5.273, 0.487], [7.224, 6.174, 4.745], [6.411, 6.869, 7.91], [5.237, 3.47, 5.056], [0.285, 7.327, 9.026], [9.606, 2.089, 8.005], [8.905, 4.769, 9.488], [6.609, 8.467, 2.106], [1.581, 6.607, 6.279], [9.992, 6.113, 4.122], [6.358, 2.095, 8.886], [7.577, 3.966, 7.122], [3.966, 2.214, 10.337], [6.727, 1.093, 5.865], [2.143, 3.742, 6.048], [1.674, 4.427, 8.859], [4.771, 4.19, 7.654], [4.442, 1.059, 3.756], [0.1, 10.47, 10.159], [4.35, 6.129, 5.336], [1.437, 8.997, 3.863], [8.042, 5.255, 1.937], [6.004, 10.705, 0.217], [3.242, 10.163, 9.174], [3.225, 10.695, 1.511], [9.223, 7.106, 6.887]], "Zn": [[2.363, 3.481, 10.376], [8.902, 2.662, 6.035], [0.101, 2.519, 1.969], [8.569, 4.844, 3.731], [5.934, 2.563, 6.952], [9.867, 0.425, 0.836], [7.153, 1.142, 1.263], [8.761, 7.45, 5.022], [6.451, 4.38, 1.527], [7.719, 8.329, 7.429], [4.216, 4.744, 3.852], [0.644, 5.24, 5.135], [0.249, 7.727, 7.151], [8.167, 9.435, 2.583], [4.768, 7.98, 8.686], [1.878, 4.806, 2.176], [9.112, 5.261, 7.481], [4.625, 6.165, 0.536], [7.176, 5.953, 9.453], [5.086, 3.583, 9.462], [8.04, 10.677, 4.977]]}}, "structure_relaxed_by_dft": {"cubic_cell_side_angstrom": 10.805, "positions_angstrom": {"In": [[7.12, 9.016, 10.301], [1.983, 0.446, 10.348], [10.121, 0.062, 7.936], [3.801, 1.967, 1.743], [9.478, 5.547, 0.572], [3.356, 2.317, 5.154], [5.5, 10.216, 6.271], [3.098, 10.274, 3.721], [0.241, 7.465, 2.95], [0.716, 3.044, 7.542], [8.223, 2.805, 9.349], [4.965, 0.537, 9.225], [1.736, 6.364, 9.939], [10.001, 8.512, 10.228], [0.085, 10.569, 4.449], [3.031, 5.293, 7.211], [5.903, 7.214, 3.58], [4.808, 9.289, 1.393], [6.453, 2.084, 3.929], [6.124, 5.336, 6.375], [2.841, 7.538, 4.855], [2.439, 10.574, 7.117]], "O": [[5.866, 2.567, 1.878], [8.753, 9.653, 0.749], [2.969, 3.386, 3.095], [8.679, 1.949, 0.385], [5.106, 5.651, 2.397], [5.11, 7.917, 10.644], [1.936, 0.713, 5.072], [9.527, 8.868, 3.833], [1.674, 2.116, 0.754], [5.856, 9.566, 8.307], [8.269, 3.053, 4.248], [7.432, 0.364, 3.086], [7.083, 8.984, 5.552], [10.275, 4.173, 6.329], [3.643, 9.312, 5.831], [10.672, 0.769, 2.578], [0.154, 7.149, 0.885], [5.941, 4.888, 10.491], [1.859, 6.127, 3.556], [3.306, 6.785, 8.643], [8.67, 9.48, 8.672], [9.568, 0.629, 5.79], [4.223, 1.074, 6.994], [1.356, 1.218, 8.25], [4.137, 8.427, 3.268], [0.108, 4.319, 1.54], [8.248, 7.228, 10.39], [0.585, 9.589, 6.813], [2.849, 5.258, 0.48], [7.22, 6.141, 4.739], [6.385, 6.85, 7.888], [5.229, 3.47, 5.043], [0.258, 7.285, 8.987], [9.584, 2.081, 8.007], [8.917, 4.772, 9.463], [6.604, 8.436, 2.101], [1.583, 6.589, 6.261], [9.993, 6.089, 4.107], [6.343, 2.077, 8.879], [7.56, 3.953, 7.135], [3.939, 2.195, 10.318], [6.717, 1.088, 5.853], [2.127, 3.744, 6.028], [1.653, 4.425, 8.843], [4.748, 4.184, 7.646], [4.44, 1.05, 3.753], [0.108, 10.436, 10.124], [4.359, 6.129, 5.333], [1.436, 8.973, 3.852], [8.037, 5.26, 1.949], [5.984, 10.684, 0.219], [3.23, 10.127, 9.143], [3.211, 10.666, 1.5], [9.196, 7.101, 6.859]], "Zn": [[2.327, 3.474, 10.364], [8.87, 2.639, 6.035], [0.072, 2.52, 1.98], [8.563, 4.823, 3.74], [5.908, 2.545, 6.95], [9.855, 0.431, 0.822], [7.151, 1.139, 1.246], [8.747, 7.425, 4.997], [6.451, 4.371, 1.538], [7.683, 8.31, 7.4], [4.192, 4.749, 3.841], [0.664, 5.199, 5.119], [0.251, 7.711, 7.117], [8.164, 9.412, 2.565], [4.73, 7.984, 8.661], [1.887, 4.796, 2.168], [9.107, 5.265, 7.465], [4.631, 6.147, 0.525], [7.164, 5.943, 9.424], [5.063, 3.569, 9.45], [8.023, 10.639, 4.957]]}}, "run_times": ["melt and quench on the learned potential PET-MAD-S 1.6, 6 runs (97 to 104 atoms): 8,099 to 9,887 s each on 4 vCPUs (AMD EPYC).", "r²SCAN response to a field in our DFT code, 4 runs (97 to 104 atoms): 29 to 34 s each on one H100."]}